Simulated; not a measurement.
{"formula": "Sr3Ni2O5", "space_group": "Immm", "property": "large polarons", "method": {"name": "r²SCAN+U (U = 2.4 eV on Ni), by Fröhlich's model and Feynman's solution of it, from the band masses, the Born charges and the vibrations at Γ", "program": "dft", "known_error": "In our tests on six simple semiconductors and halides, the electrons' coupling lay within 20% of the value that follows from measurements in five (listed by Devreese, arXiv:cond-mat/0004497) and was half of it in CuCl (whose measured phonon we took from memory), and holes, edges of d or f bands and compounds of Pb, Bi or Po weren't tested."}, "notes": ["Masses are in electron masses, at the polar phonons' energy from each band edge, and α is the Fröhlich coupling. The model leaves out short-range forces, which can trap a carrier whatever its α.", "Here k is in the reciprocal vectors of the cell that is given.", "The remaining notes are on the crystal's structure and ground state.", "In a compound of low-spin Fe, Co or Ni without moments, the gap in r²SCAN+U can be too wide as well as too narrow."], "caution": "Some of these results are doubtful; see the notes after them.", "values": {"electron_frohlich_coupling": 2.27, "electron_polaron_binding_meV": 131, "electron_polaron_mass_m_e": 1.7, "hole_frohlich_coupling": null, "hole_polaron_binding_meV": null, "hole_polaron_mass_m_e": null, "mean_longitudinal_polar_phonon_meV": 58}, "structure": {"cell": {"a": 3.545, "b": 3.801, "c": 20.118}, "sites": [["Sr", "2a", 0, 0, 0], ["Sr", "4i", 0, 0, 0.1849], ["Ni", "4i", 0, 0, 0.4043], ["O", "2c", 0.5, 0.5, 0], ["O", "4i", 0, 0, 0.3104], ["O", "4j", 0.5, 0, 0.0951]], "relaxed_in": "r²SCAN+U (U = 2.4 eV on Ni)", "starting_structure": "a calculated one from the Open Quantum Materials Database"}, "ground_state": {"method": "r²SCAN+U", "program": "dft", "energy_above_hull_meV_per_atom": 96, "magnetic_order": "none"}, "notes_on_the_results": {"notes": ["ε∞ is 5.08 and ε₀ is 12.7, and 1/ε∞ − 1/ε₀, as a mean over directions, is 0.119. The longitudinal polar modes that screen most lie between 27 and 81 meV.", "Electrons, at Γ: the conductivity mass is 0.83, and α uses ⟨√m⟩² = 1.3. Summed over the polar modes, α is 2.27, and with a mean phonon of 56 meV the length √(ħ/2mω) is 7.1 Å. The polaron is bound by 131 meV, and its mass is 1.7. With the band's anisotropy, the coupling adds to the polaron's mass, to first order, as α = 3.54 would in a round band. By direction and band, the masses run from about 0.30 to 12 or more, so one mass stands for them only roughly.", "Holes, at the zone-boundary point k = (0, 0.5, 0.5): by our interpolation, one of their bands is flat, or curves the other way, in some direction, so no mass is given, and the model isn't applied.", "Each band within 0.12 eV of an edge is calculated out to 0.4 Å⁻¹ from it, and interpolated smoothly between the calculated directions. The conductivity mass is from the carriers' mean squared speed in those bands, by Boltzmann's weights. Their kT is set to two fifths of the phonons' energy, so that a parabolic band's current would be carried at that energy.", "For the coupling and the range of masses, a band is taken as a parabola in each direction, which understates α and the polaron's mass where it flattens further out. Where it doesn't reach the phonons' energy, the parabola is fitted where it comes nearest to that, and is rough. In the coupling, a split-off band counts by its Boltzmann factor at 300 K, or is left out if it's over 0.04 eV away and flat in some direction. A polaron's mass is the conductivity mass times the factor that Feynman's whole solution gives for the ellipsoid that best fits its band.", "With so narrow a calculated gap, ε∞ and a light band's mass can be far off, and the polarons' values with them."]}, "run_times": {"this_property": ["r²SCAN+U DFPT Γ-point phonons, permittivity and Born charges with their ground state (10 atoms, 160 k-points, 4,608-point k-mesh for the field's response in a reduced basis, 6,552-point k-mesh for the sum of the electric susceptibility): 29 min on 32 vCPUs (Intel Xeon).", "r²SCAN+U single point with band energies, 6 runs (10 atoms, 288 k-points): from 15 s (bands at 19 k-points) to 62 s (bands at 169 k-points) on 4 vCPUs, summing to 2.6 min.", "Together these used 16 vCPU-hours."]}}